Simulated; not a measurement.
{"formula": "TaNi4Al3", "space_group": "R-3m", "property": "electric field gradients and quadrupole couplings", "method": {"name": "r²SCAN", "program": "our DFT code", "known_error": "In our tests on 74 crystals, 83 quadrupole couplings of various elements lay typically 10% from the measured ones, and within 25% four times in five, though small ones can be far off."}, "notes": ["The gradients are for atoms at rest. Vzz is the tensor's principal value of largest size. A coupling is the size of eQVzz/h, for the isotope's tabulated quadrupole moment Q (Stone, IAEA, INDC(NDS)-0833, 2021). A site's number counts its element's sites in the structure's order.", "Spin–orbit coupling is left out, which can move the gradients at and beside Ta. In our tests it moved some heavy elements' by next to nothing, and Bi's in Bi₂Se₃ by over half."], "caution": "Some of these results are doubtful; see the notes after them.", "values": {"sites": {"Ta": {"Vzz_1e21_V_per_m2": -9.52, "asymmetry": 0.0, "isotope": "181Ta", "quadrupole_coupling_size_MHz": 730, "highest_NQR_line_MHz": 156}, "Ni1": {"Vzz_1e21_V_per_m2": 0.66, "asymmetry": 0.0, "isotope": "61Ni", "quadrupole_coupling_size_MHz": 2.57, "highest_NQR_line_MHz": 1.28}, "Ni2": {"Vzz_1e21_V_per_m2": 0.54, "asymmetry": 0.0, "isotope": "61Ni", "quadrupole_coupling_size_MHz": 2.11, "highest_NQR_line_MHz": 1.06}, "Al1": {"Vzz_1e21_V_per_m2": 0.26, "asymmetry": 0.0, "Vzz_axis": "along c (towards a neighbouring Ni)", "isotope": "27Al", "quadrupole_coupling_size_MHz": 0.937, "highest_NQR_line_MHz": 0.281}, "Al2": {"Vzz_1e21_V_per_m2": 0.35, "asymmetry": 0.0, "Vzz_axis": "along c (towards a neighbouring Ni)", "isotope": "27Al", "quadrupole_coupling_size_MHz": 1.25, "highest_NQR_line_MHz": 0.376}}}, "structure": {"cell": {"a": 4.117, "c": 20.427}, "sites": [["Ta", "3a", 0, 0, 0], ["Ni", "6c", 0, 0, 0.1249], ["Ni", "6c", 0, 0, 0.3777], ["Al", "3b", 0, 0, 0.5], ["Al", "6c", 0, 0, 0.2482]], "relaxed_in": "r²SCAN", "starting_structure": "a calculated one from the Alexandria database"}, "ground_state": {"method": "r²SCAN", "program": "our DFT code", "energy_above_hull_meV_per_atom": 46, "magnetic_order": "none"}, "notes_on_the_results": {"notes": ["By Löwdin's projections, Al1's p orbital along the axis of Vzz holds 0.79 electrons, and the two across it 0.82 each on average; Al2's p orbital along the axis of Vzz holds 0.89 electrons, and the two across it 0.88 each on average. These counts move charge from anions to cations, so they compare only between sites with like neighbours, and to about 0.03 electron. In our tests an imbalance of under 0.2 electron followed the gradient poorly.", "The gradient at Ni1 and Ni2 is less sure than the known error says. In our repeats of gradients over 0.3 × 10²¹ V/m² that passed our other checks, our DFT code's and VASP's sizes differed by over a quarter at 17 of 48 sites of Ni and 12 of 44 of Ir, against 4% of all others.", "At Ta, Ni1 and Ni2, a coarser mesh of k-points may change the gradient by up to a quarter, or by 0.04 × 10²¹ V/m² where it is small."]}, "run_times": {"this_property": ["Our DFT code, r²SCAN single point with electric field gradients (8 atoms, 4,000 k-points): 16 s on 16 vCPUs (AMD EPYC).", "Our DFT code, r²SCAN single point with electric field gradients (8 atoms, 2,048 k-points): 33 s on 4 vCPUs (AMD EPYC).", "Our DFT code, r²SCAN single point (8 atoms, 864 k-points): 23 s on 4 vCPUs (AMD EPYC).", "Together these used 8.0 vCPU-minutes."]}}